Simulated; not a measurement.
{"property": "formation energy and charge levels of a defect in a 2D semiconductor or insulator", "host": "monolayer GeS (puckered)", "formula": "GeS", "defect": "Bi on a site of S", "symbol": "Bi_S", "series": ["Atoms on a site of S, in monolayer GeS, with what is put in changing", "Monolayers with Bi on the site of an anion, with the host changing"], "method": "Plane-wave PAW DFT in our DFT code, on a free-standing monolayer that repeats only in its plane, with no symmetry and no vibrations. r²SCAN+rVV10 made 89 rough relaxations in a cell of 48 sites at one k-point, from different sites, remade bonds, random moves and net spins, and from the lowest neutral shapes among 120 relaxations in a learned potential. The search had no starts from the learned potential PET-MAD. In 3,051 other cases its starts gave a neutral form over 0.1 eV (4% of a typical gap) below the other first starts' in 1.0%, and such a form of another defect in 2.4%. That test covered only neutral states. r²SCAN+rVV10 relaxed the lowest few at each charge in the main cell of 100 sites at Γ, and HSE06, which has no dispersion here, relaxed the lowest few of those, and each charge's shape at the next. r²SCAN+rVV10 also tried HSE06's lowest. rev-vdW-DF2 relaxed only r²SCAN+rVV10's lowest, or failing that HSE06's. Each of these three functionals has its own lattice, which is held. Forces were brought under 0.025 eV/Å. The charges from −2 to +2 were tried. The screened hybrid is a single point on HSE06's structure. It is r²SCAN with a share of exact exchange that follows the sheet's calculated screening, from 12% at short range to 100% at long range. Spin–orbit coupling is only in the values that name it, which are single points with any moment along the normal. Each listed charge's lowest state in the main cell was tested by our DFT code's search for lower electronic states. A charged cell is corrected to a lone defect by our own form of the dielectric-slab correction (after Komsa and others, Phys. Rev. X 4, 031044), with r²SCAN+rVV10's static polarisabilities and the far atoms' potentials. The large cell has 196 sites.", "lab_check_and_known_error": "This kind missed its lab check for levels, sites and ionisation energies, and passed it for the type of doping. The levels were measured by tunnelling in Mo and W dichalcogenides on substrates, while these sheets are free, and are themselves uncertain by 0.1 to 0.35 eV. With spin–orbit shifts added, HSE06's one-electron levels missed 21 measured depths by 0.30 eV on average (14% of the gap, against a mark of 10%), mostly by being shallower, and ordered 87% of clearly different pairs rightly. Its charge transition levels missed 12 by 0.29 eV (15%), the screened hybrid's by 0.27 (14%), and both ordered only 55% rightly. HSE06 had the measured type of doping in 24 of 26 cases, and the site, shape or spin in 10 of 14, some of them measured on thicker crystals, and two hosts' ionisation energies missed by 3% on average. Before doubtful measurements were set aside those were 25 of 29, 10 of 15 and, for three hosts, 6%. No formation energy was checked against a measurement. In r²SCAN+rVV10, and mostly in Mo and W dichalcogenides, a cell about twice as large moved formation energies and levels by 0.02 eV on average (under 1% of the mean energy or gap), though a shallow carrier's can move by 0.2. In that functional VASP repeated 49 formation energies to 0.02 eV on average (0.7% of their mean size), and 99 levels to under 0.01 eV (0.3% of the gap). In 59 cases from across this kind, a search with three times the starts found an HSE06 state that was over 0.1 eV lower (4% of a typical gap) at 10 of 195 charges, by up to 0.85 eV, though at none in a Mo or W dichalcogenide.", "definitions": "A defect counts as named while its guests stay near their sites and no other atom leaves its own by most of a bond. Other defects of the same atoms, such as swaps, weren't searched in full. Charge transition levels are thermodynamic, between the lowest shapes and spins found at each charge, and include the weakly screened energy of charging a sheet in vacuum. Of the band gaps, only the screened hybrid's and G₀W₀'s have that energy too, so a level just beyond another method's edge (a negative depth) can be inside a free sheet's gap. The screened hybrid's depths can be a few tenths of an eV too large, as its gap is mostly wider than G₀W₀'s and lacks spin–orbit coupling. A substrate or a dielectric would narrow the gap, and make donors and acceptors shallower. A carrier spreads over the cell if its mean weight on the outer half of the atoms is over 60% of that on all. A charge that is only such a carrier isn't counted, and a method that doesn't hold a charge has no value for its levels. A defect that is positive at mid-gap acts as a donor, and one that is negative as an acceptor, while a neutral one may still be a deep trap. There two charges are given where a level lies within 0.1 eV, and a neutral defect's spread carrier counts as given up. The screening length is 2π times the in-plane polarisability. One-electron levels are Kohn–Sham eigenvalues above that method's valence band, aligned by the far atoms with no charge correction. They're among the ten bands on either side of the last filled one, less those that spread over the cell. Without spin or spin–orbit coupling each holds two electrons. HSE06's solid reservoirs have r²SCAN+rVV10's cells, which are scaled to its own minimum unless they hold layers, chains or molecules. In a limit that is rich in one of the host's elements, the monolayer sets the other's, and no further compound is considered. A method in which the monolayer is unstable against its elements has no such limits. Heights count from the bent sheet, and nearest atoms are in Å from the defect's middle, with z along the normal. Moments are Hirshfeld's. A small v is a vacancy.", "notes": ["Bi_S(+2) is counted, in r²SCAN+rVV10 and the runs that start from it, with another shape. There: One Bi lies 1.06 Å outwards and 0.57 Å sideways from a site of S, with 5 Ge at 2.91 (×2), 2.99, 3.10 and 3.15 Å. The sheet bends by 0.4 Å across the cell.", "Bi_S(+2) fits the model of its charge poorly, so its correction is less sure.", "In r²SCAN+rVV10 the level to the charge -2 lies well inside the conduction band, and isn't listed."], "host_values": {"lattice_constants_Å": {"HSE06": [3.543, 4.653], "r²SCAN+rVV10": [3.533, 4.606], "rev-vdW-DF2": [3.67, 4.376]}, "bonds_in_HSE06_Å": {"Ge–S": [2.4, 2.41]}, "band_gap_eV": {"HSE06": 2.46, "screened hybrid": 3.46, "r²SCAN+rVV10": 1.98, "rev-vdW-DF2": 1.65, "r²SCAN+rVV10 with spin–orbit coupling": 1.96, "G₀W₀ from r²SCAN, on HSE06's structure": 3.44}, "valence_band_from_the_vacuum_eV": {"HSE06": -5.59, "screened hybrid": -6.14, "r²SCAN+rVV10": -5.34, "rev-vdW-DF2": -5.16, "r²SCAN+rVV10 with spin–orbit coupling": -5.34}, "static_screening_length_in_r²SCAN+rVV10_Å": 34.8, "carriers_trapped_by_the_perfect_sheet": {"about": "In the same cells and methods, the sheet with no defect was searched for a pair of holes or of electrons that traps itself, from joined atoms and broken bonds, and in HSE06 for a single carrier, from a few distortions. A positive depth means that they are lower trapped than in the band, and a negative one that the state is metastable. No barrier to trapping was calculated, and none of this was checked against a measurement.", "states": [{"carriers": "an electron", "structure_in_HSE06": "No bond is made or broken. The sheet bends by 0.1 Å across the cell. The largest moment is 0.28 μB, on Ge.", "transition": "(0/-1)", "below_the_conduction_band_eV": {"HSE06": -0.33, "screened hybrid": 0.19}}, {"carriers": "two electrons", "structure_in_HSE06": "One S lies 0.87 Å outwards and 0.64 Å sideways from a site of S, with 2 Ge at 2.31 Å. From it, that site's other neighbours are 1 Ge at 3.06 Å. Of the host's atoms, these have drawn apart: Ge–S from 2.41 to 3.12 Å and Ge–S from 2.41 to 3.13 Å. The sheet bends by 0.4 Å across the cell.", "transition": "(0/-2)", "below_the_conduction_band_eV": {"HSE06": -0.29, "screened hybrid": 0.2, "r²SCAN+rVV10": -0.5}}, {"carriers": "a hole", "structure_in_HSE06": "No bond is made or broken. The sheet bends by 0.2 Å across the cell. The largest moment is 0.40 μB, on Ge.", "transition": "(+1/0)", "above_the_valence_band_eV": {"HSE06": -0.45, "screened hybrid": 0.01}}, {"carriers": "two holes", "structure_in_HSE06": "One S lies 0.40 Å outwards and 1.13 Å sideways from a site of S, with 3 Ge at 2.27, 2.50 and 2.58 Å. From it, that site's other neighbours are 1 Ge at 4.03 Å. The sheet bends by 0.5 Å across the cell.", "transition": "(+2/0)", "above_the_valence_band_eV": {"HSE06": -0.61, "screened hybrid": -0.24, "r²SCAN+rVV10": -0.97}}]}, "formation_energy_eV_per_formula_unit": {"HSE06": -0.44, "r²SCAN+rVV10": -0.32, "rev-vdW-DF2": -0.46}}, "formation_energy_when_neutral_eV": {"from solid Bi (R-3m) and α-S": {"HSE06": 2.24, "r²SCAN+rVV10": 2.28, "rev-vdW-DF2": 2.09, "r²SCAN+rVV10 in the large cell": 2.27}, "on the two limits": "They are lower bounds, since a guest's own compounds with the host's elements may form first, which can raise them by several eV.", "Ge-rich, with Bi from solid Bi (R-3m)": {"HSE06": 1.8, "r²SCAN+rVV10": 1.96, "rev-vdW-DF2": 1.63}, "S-rich, with Bi from solid Bi (R-3m)": {"HSE06": 2.24, "r²SCAN+rVV10": 2.28, "rev-vdW-DF2": 2.09}}, "charge_with_the_Fermi_level_at_mid_gap": {"HSE06": "0 or -1", "screened hybrid": "0 or -1", "r²SCAN+rVV10": "0 or -1", "rev-vdW-DF2": "0 or -1"}, "charges_stable_within_the_gap": {"HSE06": [1, 0, -1], "screened hybrid": [1, 0, -1]}, "charge_transition_levels": [{"transition": "(+2/+1)", "from_the_vacuum_eV": {"HSE06": -6.17, "screened hybrid": -6.29, "r²SCAN+rVV10": -6.19, "rev-vdW-DF2": -5.89, "r²SCAN+rVV10 with spin–orbit coupling": -6.2, "r²SCAN+rVV10 in the large cell": -6.22}, "above_the_valence_band_eV": {"HSE06": -0.58, "screened hybrid": -0.15, "r²SCAN+rVV10": -0.85, "rev-vdW-DF2": -0.74, "r²SCAN+rVV10 with spin–orbit coupling": -0.87, "r²SCAN+rVV10 in the large cell": -0.88}, "below_the_conduction_band_eV": {"HSE06": 3.04, "screened hybrid": 3.61, "r²SCAN+rVV10": 2.83, "rev-vdW-DF2": 2.39, "r²SCAN+rVV10 with spin–orbit coupling": 2.82, "r²SCAN+rVV10 in the large cell": 2.86}, "notes_on_the_results": {"caution": ["In HSE06 and the screened hybrid the perfect sheet's own level for trapped holes is deeper than this one or within 0.2 eV of it, so in this step the defect holds them little better, if at all. At the charge +2, r²SCAN+rVV10 has another shape or spin than HSE06, and rev-vdW-DF2 starts from that."]}}, {"transition": "(+1/0)", "from_the_vacuum_eV": {"HSE06": -5.15, "screened hybrid": -5.34, "r²SCAN+rVV10": -5.2, "rev-vdW-DF2": -4.97, "r²SCAN+rVV10 with spin–orbit coupling": -5.2, "r²SCAN+rVV10 in the large cell": -5.2}, "above_the_valence_band_eV": {"HSE06": 0.45, "screened hybrid": 0.81, "r²SCAN+rVV10": 0.13, "rev-vdW-DF2": 0.18, "r²SCAN+rVV10 with spin–orbit coupling": 0.14, "r²SCAN+rVV10 in the large cell": 0.13}, "below_the_conduction_band_eV": {"HSE06": 2.01, "screened hybrid": 2.65, "r²SCAN+rVV10": 1.85, "rev-vdW-DF2": 1.47, "r²SCAN+rVV10 with spin–orbit coupling": 1.82, "r²SCAN+rVV10 in the large cell": 1.85}}, {"transition": "(0/-1)", "from_the_vacuum_eV": {"HSE06": -4.34, "screened hybrid": -4.39, "r²SCAN+rVV10": -4.32, "rev-vdW-DF2": -4.27, "r²SCAN+rVV10 with spin–orbit coupling": -4.26, "r²SCAN+rVV10 in the large cell": -4.32}, "above_the_valence_band_eV": {"HSE06": 1.25, "screened hybrid": 1.75, "r²SCAN+rVV10": 1.01, "rev-vdW-DF2": 0.88, "r²SCAN+rVV10 with spin–orbit coupling": 1.08, "r²SCAN+rVV10 in the large cell": 1.01}, "below_the_conduction_band_eV": {"HSE06": 1.21, "screened hybrid": 1.71, "r²SCAN+rVV10": 0.97, "rev-vdW-DF2": 0.77, "r²SCAN+rVV10 with spin–orbit coupling": 0.88, "r²SCAN+rVV10 in the large cell": 0.97}}], "agreement_of_the_methods": "HSE06, r²SCAN+rVV10 and rev-vdW-DF2 agree on the sign of the formation energy from the elements, and span 0.19 eV, or 8% of the largest. HSE06, screened hybrid, r²SCAN+rVV10 and rev-vdW-DF2 agree on its charge at mid-gap, though a level lies close to there. From the vacuum, the 4 functionals' (+2/+1) levels span 0.40 eV, or 16% of HSE06's gap. From the vacuum, the 4 functionals' (+1/0) levels span 0.37 eV, or 15% of HSE06's gap. From the vacuum, the 4 functionals' (0/-1) levels span 0.12 eV, or 5% of HSE06's gap.", "states": [{"charge": 2, "method": "HSE06", "net_spin_μB": 1, "structure": "One Bi lies 1.06 Å outwards and 0.77 Å sideways from a site of S, with 4 Ge at 2.78, 2.98, 3.02 and 3.10 Å. From it, that site's other neighbours are 1 Ge at 3.63 Å. The sheet bends by 0.3 Å across the cell.", "largest_moments_μB": ["Bi 0.30", "Ge 0.25", "Ge 0.11", "S 0.08", "S 0.05"], "Bader_charges_e": ["Bi +0.25"], "one_electron_levels_in_the_gap_eV": {"HSE06": ["0.10: up, filled, 44% on Ge, 34% on S, 22% on Bi", "1.41: up, empty, 54% on Ge, 31% on S, 15% on Bi", "2.21: up, empty, 57% on Ge, 33% on S, 10% on Bi", "2.44: up, empty, 60% on Ge, 32% on S, 8% on Bi", "0.95: down, empty, 47% on Ge, 29% on S, 25% on Bi", "1.47: down, empty, 55% on Ge, 30% on S, 15% on Bi"], "r²SCAN+rVV10 with spin–orbit coupling": ["0.31: empty", "0.60: empty", "0.73: empty", "1.76: empty", "1.92: empty", "1.95: empty"]}, "charge_correction_eV": 2.6, "nearest_atoms": ["Bi 0.12 -0.37 1.78", "Ge -0.19 -0.19 -1.22", "Ge 1.75 2.02 1.06", "Ge 1.49 -2.50 0.63", "Ge -2.04 2.40 0.86", "Ge -1.93 -2.50 0.84", "S -3.61 0.64 0.71", "S 3.48 0.43 0.76", "S 1.65 2.65 -1.20"], "next_states_found": [{"higher_by_eV": {"HSE06": 0.04}, "net_spin_μB": 1, "structure": "One Bi lies 1.08 Å outwards and 0.72 Å sideways from a site of S, with 5 Ge at 2.84, 2.95, 3.10 (×2) and 3.13 Å. The sheet bends by 0.4 Å across the cell."}]}, {"charge": 1, "method": "HSE06", "net_spin_μB": 0, "structure": "One Bi lies 1.06 Å outwards and 0.66 Å sideways from a site of S, with 4 Ge at 2.85, 2.87, 2.91 and 3.08 Å. Around a taken site of S, Ge–Ge has closed from 3.91 to 3.38 Å. The sheet bends by 0.2 Å across the cell.", "Bader_charges_e": ["Bi +0.09"], "one_electron_levels_in_the_gap_eV": {"HSE06": ["0.09: filled, 46% on Ge, 29% on S, 25% on Bi", "1.32: empty, 58% on Ge, 30% on S, 12% on Bi"], "r²SCAN+rVV10 with spin–orbit coupling": ["0.05 (×2): filled", "0.80 (×2): empty"]}, "charge_correction_eV": 0.67, "nearest_atoms": ["Bi 0.17 -0.28 1.96", "Ge -0.22 -0.21 -1.10", "Ge -1.92 1.60 1.20", "Ge 1.95 1.88 1.43", "Ge 1.41 -2.56 0.73", "Ge -2.07 -2.63 1.01", "S -1.89 2.45 -0.96", "S 1.67 2.51 -0.88", "S 3.57 0.22 0.90", "S -3.78 0.26 0.93", "S -1.97 -1.88 -1.27", "S 1.60 -1.88 -1.43"], "next_states_found": [{"higher_by_eV": {"HSE06": 0.13}, "net_spin_μB": 0, "structure": "One Bi lies 0.16 Å sideways from a site of S, with 4 Ge at 2.80 (×3) and 3.21 Å. The sheet bends by 0.6 Å across the cell."}, {"higher_by_eV": {"HSE06": 0.13}, "net_spin_μB": 0, "structure": "One Bi lies 1.01 Å outwards and 0.36 Å sideways from a site of S, with 3 Ge at 2.81 (×2) and 3.01 Å. The sheet bends by 0.2 Å across the cell. Its moments are opposed (a broken-symmetry state), so this isn't a true gap between multiplets."}]}, {"charge": 0, "method": "HSE06", "net_spin_μB": 1, "structure": "One Bi lies 0.94 Å outwards and 0.33 Å sideways from a site of S, with 3 Ge at 2.79, 2.82 and 2.91 Å. The sheet bends by 0.2 Å across the cell.", "largest_moments_μB": ["Ge 0.37", "Bi 0.21", "Ge 0.06", "S 0.05"], "Bader_charges_e": ["Bi -0.01"], "one_electron_levels_in_the_gap_eV": {"HSE06": ["0.12: up, filled, 45% on Ge, 28% on Bi, 27% on S", "0.41: up, filled, 50% on Ge, 31% on S, 18% on Bi", "0.05: down, filled, 41% on S, 40% on Ge, 19% on Bi", "0.29: down, filled, 48% on Ge, 26% on Bi, 26% on S", "1.28: down, empty, 52% on Ge, 28% on S, 20% on Bi"], "r²SCAN+rVV10 with spin–orbit coupling": ["0.20: filled", "0.31: filled", "0.43: filled", "0.89: empty"]}, "nearest_atoms": ["Bi 0.00 0.00 2.04", "Ge -0.12 -0.31 -0.85", "Ge -2.00 1.82 1.34", "Ge 1.98 1.96 1.59", "Ge 1.63 -2.66 1.19", "S 1.70 2.56 -0.74", "Ge -1.94 -2.71 1.25", "S -1.87 2.57 -0.88", "S -1.89 -1.97 -1.00", "S 1.67 -1.96 -1.04", "S -3.75 0.30 1.04", "S 3.58 0.23 1.11"], "next_states_found": [{"higher_by_eV": {"HSE06": 0.06}, "net_spin_μB": 1, "structure": "One Bi lies 0.36 Å outwards and 0.15 Å sideways from a site of S, with 3 Ge at 2.79 Å. The sheet bends by 0.3 Å across the cell."}]}, {"charge": -1, "method": "HSE06", "net_spin_μB": 0, "structure": "One Bi lies 0.87 Å outwards and 0.29 Å sideways from a site of S, with 3 Ge at 2.80 (×2) and 2.83 Å. The sheet bends by 0.3 Å across the cell.", "Bader_charges_e": ["Bi -0.20"], "one_electron_levels_in_the_gap_eV": {"HSE06": ["0.43 (×2): filled, 46% on Ge, 29% on Bi, 24% on S", "0.65: filled, 52% on Ge, 27% on S, 22% on Bi"], "r²SCAN+rVV10 with spin–orbit coupling": ["0.04 (×2): filled", "0.58 (×2): filled", "0.70 (×2): filled"]}, "charge_correction_eV": 0.66, "nearest_atoms": ["Bi 0.00 0.00 2.11", "Ge 0.00 -0.38 -0.70", "Ge -2.04 1.88 1.71", "Ge 2.04 1.88 1.72", "S 1.78 2.54 -0.61", "S -1.78 2.54 -0.61", "Ge 1.79 -2.73 1.34", "Ge -1.79 -2.73 1.34", "S 1.79 -2.04 -0.91", "S -1.79 -2.04 -0.91", "S -3.66 0.17 1.19", "S 3.66 0.17 1.19"]}], "lowest_neutral_shapes_of_the_search": [{"method": "r²SCAN+rVV10, roughly, in the small cell", "above_the_lowest_eV": 0.0, "net_spin_μB": 1, "structure": "One Bi lies 0.93 Å outwards and 0.31 Å sideways from a site of S, with 4 Ge at 2.78, 2.82, 2.93 and 3.20 Å."}, {"method": "r²SCAN+rVV10, roughly, in the small cell", "above_the_lowest_eV": 0.11, "net_spin_μB": 1, "structure": "One Bi lies 0.38 Å outwards and 0.13 Å sideways from a site of S, with 3 Ge at 2.78 (×2) and 2.80 Å. The sheet bends by 0.2 Å across the cell."}], "run_times": ["r²SCAN+rVV10 single point in our DFT code (48 atoms): 17 s on 4 vCPUs (AMD EPYC).", "r²SCAN+rVV10 rough relaxations of the search, up to eight in turn, in our DFT code, 19 runs (48 atoms): 110 to 7,147 s each on 4 vCPUs (AMD EPYC 9755).", "relaxations with a learned potential, and not DFT (48 atoms): 5 s on one shared H100.", "r²SCAN+rVV10 single point in our DFT code, 6 runs (100 atoms): 32 to 204 s each on 16 vCPUs (AMD EPYC, AMD EPYC 9755, Intel Xeon).", "r²SCAN+rVV10 relaxation in our DFT code, 13 runs (100 atoms): 141 to 521 s each on 16 vCPUs (AMD EPYC 9755).", "HSE06 single point in our DFT code (100 atoms): 12 s on one H200.", "HSE06 relaxation in our DFT code, 17 runs (100 atoms): 11 to 33 s each on one H100.", "HSE06 search for a lower electronic state in our DFT code, 6 runs (100 atoms): 25 to 32 s each on one H100.", "r²SCAN+rVV10 search for a lower electronic state in our DFT code, 6 runs (100 atoms): 298 to 450 s each on 16 vCPUs (AMD EPYC 9755).", "screened hybrid single point in our DFT code (100 atoms): 23 s on one H200.", "screened hybrid single point with a search for a lower electronic state in our DFT code, 4 runs (100 atoms): 45 to 92 s each on one H100.", "rev-vdW-DF2 single point in our DFT code (100 atoms): 49 s on 16 vCPUs (Intel Xeon).", "rev-vdW-DF2 relaxation with a search for a lower electronic state in our DFT code, 4 runs (100 atoms): 135 to 380 s each on 16 vCPUs (AMD EPYC 9755, Intel Xeon 6975P-C).", "r²SCAN+rVV10 spin–orbit single point in our DFT code (100 atoms): 9 s on one H200.", "r²SCAN+rVV10 spin–orbit single point with a search for a lower electronic state in our DFT code, 4 runs (100 atoms): 18 to 34 s each on one H100.", "r²SCAN+rVV10 single point in our DFT code (196 atoms): 10 s on one H200.", "r²SCAN+rVV10 relaxation in our DFT code, 4 runs (196 atoms): 19 to 56 s each on one H100."]}